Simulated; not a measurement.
{"formula": "BaSn2O3", "space_group": "C2", "property": "Raman spectrum", "method": {"name": "harmonic modes at Γ, from force constants, Born charges and Raman tensors by perturbation theory in r²SCAN, with Placzek's formula for a powder's areas at 532 nm and 300 K, off resonance", "program": "The DFT code, with our own scripts for the modes, their symmetries and their areas", "known_error": "In our tests on 40 insulators, half of 110 measured Raman lines were met within 1.4%, and nine in ten within 7%; the line of largest area was the one that is measured strongest in 8 of 10 crystals (whose spectra we took from memory), and no efficiency was set against a measured one."}, "notes": ["Strongest means of largest area. Widths aren't calculated, and a narrow line may stand taller.", "Only a few kinds of bond are examined in naming a mode's motion, so it may also stretch others.", "Stability away from Γ wasn't calculated.", "The values leave out spin–orbit coupling.", "The remaining notes are on the crystal's structure and ground state.", "The gap in r²SCAN is typically 20 to 30% too narrow, by our tests."], "caution": "Some of these results are doubtful; see the notes after them.", "structure": {"cell": {"a": 10.731, "b": 5.851, "c": 8.148, "beta": 92.01}, "sites": [["Ba", "2a", 0, 0, 0], ["Ba", "2b", 0, -0.0066, 0.5], ["Sn", "4c", 0.1772, 0.5013, 0.7225], ["Sn", "4c", 0.1781, 0.4699, 0.1982], ["O", "4c", 0.1396, 0.8496, 0.7587], ["O", "4c", 0.1401, 0.1289, 0.2627], ["O", "4c", 0.163, 0.3767, 0.9549]], "relaxed_in": "r²SCAN", "starting_structure": "a calculated one from the Open Quantum Materials Database"}, "values": {"lines_allowed_by_symmetry": 33, "strongest_line_cm-1": 50, "strongest_line_percent_of_area": 24, "strongest_line_efficiency_1e-9_per_cm_per_sr": 1000, "total_efficiency_1e-9_per_cm_per_sr": 4100, "lines": [{"frequency_cm-1": 44, "symmetry": "B", "area_percent_of_strongest": null, "kinetic_energy_and_motion": "Ba 34%, O 33%, Sn 33%"}, {"frequency_cm-1": 50, "symmetry": "A", "area_percent_of_strongest": 100, "kinetic_energy_and_motion": "Sn 77%"}, {"frequency_cm-1": 64, "symmetry": "A", "area_percent_of_strongest": 14, "kinetic_energy_and_motion": "Ba 73%, Sn 23%"}, {"frequency_cm-1": 69, "symmetry": "B", "area_percent_of_strongest": 15, "kinetic_energy_and_motion": "Sn 62%, Ba 24%"}, {"frequency_cm-1": 76, "symmetry": "A", "area_percent_of_strongest": 52, "kinetic_energy_and_motion": "Sn 65%, Ba 23%"}, {"frequency_cm-1": 89, "symmetry": "B", "area_percent_of_strongest": 12, "kinetic_energy_and_motion": "Ba 61%, Sn 29%"}, {"frequency_cm-1": 92, "symmetry": "A", "area_percent_of_strongest": 50, "kinetic_energy_and_motion": "Sn 83%"}, {"frequency_cm-1": 94, "symmetry": "B", "area_percent_of_strongest": 9, "kinetic_energy_and_motion": "Sn 73%, Ba 18%"}, {"frequency_cm-1": 114, "symmetry": "B", "area_percent_of_strongest": 3, "kinetic_energy_and_motion": "Ba 44%, Sn 31%, O 25%"}, {"frequency_cm-1": 119, "symmetry": "A", "area_percent_of_strongest": 3, "kinetic_energy_and_motion": "Ba 48%, Sn 47%"}, {"frequency_cm-1": 138, "symmetry": "B", "area_percent_of_strongest": 3, "kinetic_energy_and_motion": "Ba 59%, Sn 29%"}, {"frequency_cm-1": 142, "symmetry": "B", "area_percent_of_strongest": 7, "kinetic_energy_and_motion": "Ba 71%, Sn 21%"}, {"frequency_cm-1": 149, "symmetry": "A", "area_percent_of_strongest": 54, "kinetic_energy_and_motion": "Sn 73%, O 27%"}, {"frequency_cm-1": 170, "symmetry": "B", "area_percent_of_strongest": 3, "kinetic_energy_and_motion": "Sn 53%, O 41%"}, {"frequency_cm-1": 188, "symmetry": "A", "area_percent_of_strongest": 14, "kinetic_energy_and_motion": "O 65%, Sn 35%"}, {"frequency_cm-1": 209, "symmetry": "B", "area_percent_of_strongest": 1, "kinetic_energy_and_motion": "Sn 83%"}, {"frequency_cm-1": 214, "symmetry": "A", "area_percent_of_strongest": 32, "kinetic_energy_and_motion": "Sn 75%, O 25%"}, {"frequency_cm-1": 251, "symmetry": "B", "area_percent_of_strongest": 1, "kinetic_energy_and_motion": "O 76%, Sn 21%"}, {"frequency_cm-1": 262, "symmetry": "A", "area_percent_of_strongest": 4, "kinetic_energy_and_motion": "O 92%"}, {"frequency_cm-1": 270, "symmetry": "B", "area_percent_of_strongest": "<1", "kinetic_energy_and_motion": "O 95%"}, {"frequency_cm-1": 301, "symmetry": "A", "area_percent_of_strongest": 3, "kinetic_energy_and_motion": "O 89%"}, {"frequency_cm-1": 347, "symmetry": "A", "area_percent_of_strongest": 11, "kinetic_energy_and_motion": "O 84%, Sn 16%"}, {"frequency_cm-1": 351, "symmetry": "B", "area_percent_of_strongest": 4, "kinetic_energy_and_motion": "O 86%"}, {"frequency_cm-1": 398, "symmetry": "B", "area_percent_of_strongest": "<1", "kinetic_energy_and_motion": "O 90%; stretches Sn–O"}, {"frequency_cm-1": 401, "symmetry": "B", "area_percent_of_strongest": "<1", "kinetic_energy_and_motion": "O 94%; stretches Sn–O"}, {"frequency_cm-1": 403, "symmetry": "A", "area_percent_of_strongest": 2, "kinetic_energy_and_motion": "O 94%; stretches Sn–O"}, {"frequency_cm-1": 409, "symmetry": "A", "area_percent_of_strongest": 1, "kinetic_energy_and_motion": "O 90%; stretches Sn–O"}, {"frequency_cm-1": 430, "symmetry": "A", "area_percent_of_strongest": "<1", "kinetic_energy_and_motion": "O 90%; stretches Sn–O"}, {"frequency_cm-1": 447, "symmetry": "B", "area_percent_of_strongest": "<1", "kinetic_energy_and_motion": "O 89%; stretches Sn–O"}, {"frequency_cm-1": 501, "symmetry": "B", "area_percent_of_strongest": "<1", "kinetic_energy_and_motion": "O 97%; stretches Sn–O"}, {"frequency_cm-1": 540, "symmetry": "A", "area_percent_of_strongest": "<1", "kinetic_energy_and_motion": "O 97%; stretches Sn–O"}, {"frequency_cm-1": 604, "symmetry": "A", "area_percent_of_strongest": 8, "kinetic_energy_and_motion": "O 94%; stretches Sn–O"}, {"frequency_cm-1": 633, "symmetry": "B", "area_percent_of_strongest": "<1", "kinetic_energy_and_motion": "O 94%; stretches Sn–O"}], "optical_modes_by_where_symmetry_allows_them": {"Raman and infrared": "16A + 17B"}, "mean_electronic_permittivity": 4.98}, "ground_state": {"method": "r²SCAN", "program": "dft", "energy_above_hull_meV_per_atom": 92, "magnetic_order": "none"}, "notes_on_the_results": {"notes": ["Its lines under 50 cm⁻¹ aren't counted among the strongest, in the shares or in the efficiencies. They lie close to the laser's own line, and their areas go nearly as the inverse square of an unsure frequency. As calculated, and in percent of the strongest line above 50 cm⁻¹, the area is 10 at 44 cm⁻¹.", "In the vibration at 50 cm⁻¹, with the largest move of an atom taken as 0.1 Å, the first-order changes of length include −0.03 to +0.05 Å for Ba–O (2.61 to 2.85 Å long, and changing most at 2.85).", "For the three strongest lines above 50 cm⁻¹, the sites with at least 15% of the kinetic energy are: Sn2 (40%) and Sn1 (36%) in the A line at 50 cm⁻¹; Sn1 (59%) and O3 (24%) in the A line at 149 cm⁻¹; Sn2 (54%) and Ba1 (21%) in the A line at 76 cm⁻¹. An element's sites are numbered in the structure's order.", "With a least direct gap of only 2.24 eV in r²SCAN, the Raman strengths are rough, and in our test a gap of 1.2 eV gave ZnO the wrong strongest line. They grow fast as a gap narrows, so any error in the gap shows in them, and a laser of 2.33 eV that is near the real gap, or above it, gives other strengths, by resonance.", "Polar modes are given at their transverse frequencies, with only the Raman area that is scattered within about 15 cm⁻¹ of those. Their longitudinal and oblique waves scatter at other frequencies, up to 695 cm⁻¹, and are left out of the lines, the total and the shares.", "The remaining notes are on the crystal's structure and ground state.", "Another structure of this formula, one from OQMD in space group C2/c, lies 8 meV per atom below the crystal."]}, "run_times": {"this_property": ["r²SCAN DFPT Γ-point phonons, permittivity and Born charges with their ground state (12 atoms, 64 k-points, further k-points of its own for the field's response): 65 s on 16 vCPUs (AMD EPYC).", "r²SCAN DFPT Γ-point phonons with their ground state (12 atoms, 240 k-points): 87 s on 16 vCPUs (AMD EPYC).", "r²SCAN DFPT Raman tensors and χ⁽²⁾ with their ground state (12 atoms, 48 k-points, 144-point k-mesh for the density and further k-points of its own for the field's response): 91 s on 16 vCPUs (AMD EPYC).", "Together these used 65 vCPU-minutes."]}}